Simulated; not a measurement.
{"formula": "CsBr4", "space_group": "P2_1/c", "property": "relaxed structure and formation energy", "method": {"name": "r²SCAN+rVV10", "program": "dft"}, "notes": ["A learned potential took the relaxation's first steps, and DFT finished it. No distortion of lower symmetry was looked for, except any that an order of spins or orbitals brings, so the crystal may be unstable against one.", "The hull is built from a list of measured and predicted phases of these elements, in the same method. Most of those were relaxed by a learned potential and then loosely by DFT, which in a few left the potential's cell as it was.", "A label such as Br1 counts that element's sites, in the structure's order.", "The formation energy is relative to bcc Cs and solid Br₂.", "Our list of phases has no other structure of this formula, so none was compared.", "The gap of a halide in r²SCAN+rVV10 is typically 25 to 35% too narrow, by our tests."], "structure": {"cell": {"a": 9.317, "b": 8.063, "c": 10.503, "beta": 114.1}, "sites": [["Cs", "4e", 0.2218, 0.1335, 0.3089], ["Br", "4e", 0.0505, 0.6376, 0.9961], ["Br", "4e", 0.1772, 0.5332, 0.4599], ["Br", "4e", 0.3772, 0.7064, 0.3922], ["Br", "4e", 0.4502, 0.1123, 0.6782]], "relaxed_in": "r²SCAN+rVV10", "before_relaxation": {"source": "a guess, made by putting other elements into another crystal's structure, and relaxing or resizing it with learned potentials", "space_group": "P2_1/c", "cell": {"a": 9.551, "b": 8.204, "c": 10.629, "beta": 113.02}, "sites": [["Cs", "4e", 0.2228, 0.1346, 0.3043], ["Br", "4e", 0.0504, 0.6352, 0.9946], ["Br", "4e", 0.175, 0.5353, 0.4589], ["Br", "4e", 0.3742, 0.7062, 0.395], ["Br", "4e", 0.4509, 0.1166, 0.6687]]}}, "values": {"formation_energy_eV_per_atom": -0.894, "energy_above_hull_meV_per_atom": 0, "cohesive_energy_eV_per_atom": 2.24, "band_gap_eV": 2.33, "gap_is_direct": true, "least_direct_gap_eV": 2.33, "density_g_per_cm3": 4.17, "volume_Å3_per_atom": 36.01, "magnetic_order": "none", "dimensions_of_bonding": 3, "is_polar": false, "nearest_neighbours_Å": {"Br–Br": 2.42, "Cs–Br": 3.59}, "neighbours": {"Cs": "11 Br at 3.59 to 3.99 Å", "Br1": "2 Br at 2.42 and 2.99 Å (174° apart) and 3 Cs (1 at 3.67, 1 at 3.71 and 1 at 3.86 Å)", "Br2": "2 Br at 2.65 and 2.99 Å (86° apart) and 3 Cs (1 at 3.69, 1 at 3.72 and 1 at 3.76 Å)", "Br3": "2 Br at 2.50 and 2.65 Å (175° apart) and 2 Cs at 3.70 and 3.99 Å", "Br4": "1 Br at 2.50 Å and 3 Cs (1 at 3.59, 1 at 3.60 and 1 at 3.61 Å)"}, "lowest_mixture_of_other_formulas": [{"formula": "CsBr3", "space_group": "Pnma", "share_of_atoms": 0.8, "formation_energy_eV_per_atom": -1.102, "structure_is_from": "the Materials Project"}, {"formula": "Br2", "share_of_atoms": 0.2}], "energy_above_that_mixture_meV_per_atom": -12}, "notes_on_the_results": {"notes": ["No moments survive from a start with parallel spins.", "The band gap is direct, at a point near k = (0, 0.41, 0). The conduction bands are as low at a point near k = (0.24, 0.39, −0.18), to within 0.01 eV. Here k is in the reciprocal axes of the conventional cell."], "on_the_method": {"known_error": "On compounds with a large volume per atom in our tests, it missed measured formation enthalpies by 0.06 eV per atom and volumes by 1.7% on average. Its competing phases and elements may have used any of our builds. Put on one zero, their energies agreed within 0.13 meV per atom in nine of ten, but about one magnetic run in fifty ended in another state."}}, "run_times": {"relaxation_and_ground_state": ["The learned potential PET-MAD, first guess at the structure, which DFT may not use (20 atoms): 9 s on 4 vCPUs (AMD EPYC).", "r²SCAN+rVV10 single point (20 atoms, 18 k-points, spin-polarised): 10 s on 16 vCPUs (Intel Xeon).", "r²SCAN+rVV10 relaxation, 2 runs (20 atoms): 15 s (60 k-points, 2 steps) and 23 s (18 k-points, 10 steps) on 16 vCPUs (Intel Xeon).", "r²SCAN+rVV10 single point with band energies, 3 runs (20 atoms, 16 k-points): from 9 s (bands at 8 k-points) to 15 s (bands at 61 k-points) on 16 vCPUs (Intel Xeon), summing to 34 s.", "Together these used 22 vCPU-minutes."]}}